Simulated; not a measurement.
{"formula": "Ag4HgGe2S7", "space_group": "Cc", "property": "Pockels effect", "method": {"name": "r²SCAN perturbation theory for χ⁽²⁾, the Raman tensors, the Born charges and the vibrations at Γ, in a clamped cell at 0 K and at low optical frequency", "program": "The DFT code, with our own scripts for combining those by Veithen, Gonze and Ghosez's formula", "known_error": "In our tests on three crystals whose gaps in r²SCAN are under 1.5 eV, CdSe's r was 0.9 times the measured one, GaAs's 1.4 times, and CuCl's had the wrong sign."}, "notes": ["r is in Voigt's notation, with x along a, y along b and z normal to both. Symmetry gives the entries that aren't listed, and all change sign in the inverted crystal.", "Each largest value is over all polarisations of the light and directions of the field. The field's sense, which isn't given, is the one that makes r positive, and its parts' signs follow that.", "A field E changes the refractive index n by −n³rE/2.", "The electrons' and the ions' parts are given for the six largest entries only.", "The tests that give the known error had no compound of Hg.", "The values leave out spin–orbit coupling.", "The remaining notes are on the crystal's structure and ground state.", "r²SCAN puts Cu's and Ag's filled d levels too high, so such a compound's gap is typically 0.6 to 1.1 eV too narrow, and can close."], "structure": {"cell": {"a": 17.621, "b": 6.818, "c": 10.585, "beta": 92.79}, "sites": [["Ag", "4a", 0, 0.1067, 0], ["Ag", "4a", 0.0644, 0.2815, 0.3645], ["Ag", "4a", 0.2144, 0.3136, 0.0716], ["Ag", "4a", 0.2775, 0.1711, 0.4555], ["Hg", "4a", 0.4293, 0.1648, 0.186], ["Ge", "4a", 0.1385, 0.179, 0.7119], ["Ge", "4a", 0.3487, 0.3291, 0.7844], ["S", "4a", 0.0495, 0.3299, 0.8215], ["S", "4a", 0.1074, 0.1254, 0.1683], ["S", "4a", 0.1638, 0.3384, 0.5404], ["S", "4a", 0.2439, 0.1703, 0.8556], ["S", "4a", 0.3147, 0.3594, 0.2522], ["S", "4a", 0.3902, 0.1855, 0.6122], ["S", "4a", 0.4342, 0.2882, 0.9418]], "relaxed_in": "r²SCAN", "starting_structure": "a calculated one from the Materials Project"}, "values": {"largest_r_pm_per_V": 12.4, "largest_n3r_pm_per_V": 236, "largest_n3r_over_the_permittivity_along_the_field_pm_per_V": 16.5, "of_the_largest_r": {"light_polarised": "at θ = 6° from z and φ = 180° from x", "field": "along z", "electrons_part_pm_per_V": 3.07, "ions_part_pm_per_V": 9.34, "clamped_permittivity_along_the_field": 14.4, "vibrations_that_give_most": [{"frequency_cm-1": 23, "part_pm_per_V": 5.01, "kinetic_energy": "55% on Ag and 32% on Hg"}, {"frequency_cm-1": 39, "part_pm_per_V": 1.22, "kinetic_energy": "66% on Ag and 22% on Hg"}]}, "r_pm_per_V": {"r33": 12.2, "r21": 4.56, "r62": 3.93, "r51": -3.2, "r13": -2.75, "r23": 1.98, "r42": 1.85, "r11": -1.73, "r53": -1.63, "r31": -0.66}, "electrons_parts_pm_per_V": {"r33": 3.09, "r21": 2.63, "r62": 2.45, "r51": -1.98, "r13": -2.03, "r23": 0.28}, "ions_parts_pm_per_V": {"r33": 9.15, "r21": 1.94, "r62": 1.48, "r51": -1.22, "r13": -0.72, "r23": 1.7}, "refractive_indices_for_light_polarised": {"at θ = 35° from z and φ = 180° from x": 2.634, "along b": 2.638, "at θ = 55° from z and φ = 0° from x": 2.771}}, "ground_state": {"method": "r²SCAN", "program": "dft", "energy_above_hull_meV_per_atom": 3, "magnetic_order": "none"}, "notes_on_the_results": {"notes": ["The electrons' response keeps r²SCAN's own gap, which is about 0.9 eV on its k-mesh, though a mesh can miss the band edges. The cell is clamped, as above its acoustic resonances, so the part that a piezoelectric strain adds is left out.", "An assumed error of 0.06 eV/Å² in the force constants could change the largest r by about 2.03 pm/V.", "The product n³r is largest for about the same light and field as r.", "The ratio of n³r to the clamped permittivity along the field is largest for about the same light and field as r."]}, "run_times": {"this_property": ["r²SCAN DFPT Raman tensors and χ⁽²⁾ with their ground state (28 atoms, 48 k-points, 320-point k-mesh for the density and further k-points of its own for the field's response): 26 min on 32 vCPUs (AMD EPYC).", "r²SCAN DFPT Γ-point phonons, permittivity and Born charges with their ground state (28 atoms, 45 k-points, 144-point k-mesh for the density and further k-points of its own for the field's response): 14 min on 16 vCPUs (AMD EPYC).", "r²SCAN DFPT Γ-point phonons with their ground state (28 atoms, 162 k-points): 23 min on 16 vCPUs (AMD EPYC).", "Together these used 24 vCPU-hours."]}}